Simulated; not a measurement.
{"formula": "BaIn2P2", "space_group": "P2_1/c", "property": "orbital make-up of the electronic states", "method": {"name": "r²SCAN+rVV10, with Löwdin's projections of the states", "program": "our DFT code", "known_error": "In our tests on 61 crystals, our DFT code and VASP agreed within 0.05 eV on a centre and 1 point on a share nine times in ten, but another choice of orbitals often changes a share by 10 to 60% of itself, and typically moves a centre by 0.1 eV, or by 0.3 for an early metal's d and 0.7 for a metal's p."}, "notes": ["Our DFT code projects the states on free atoms' orbitals, made orthogonal by Löwdin's method, and our own script averages over energy, so counts and shares are approximate.", "A shell's centre is the mean energy of the middle 80% of its filled states, over all its element's atoms, and its marks are the means around their 10% and 90% points. Its count includes its share of the bonds, so a formally empty shell has one too.", "Energies are from the valence-band top, and states are counted down to −17 eV. A shell may have gaps between its marks, so its centre is a mean and needn't be a level. Weight in a distant band can pull a mark far out, and the centre too.", "The shares of the highest filled and the lowest empty state are means over any states that are degenerate with them. Those within 0.3 eV can differ, since a flatter band nearby can outweigh that state.", "The rest of the states lies in shells that aren't named, such as most elements' outer s, or in no orbital, as between the atoms. Most metals' empty p shells aren't projected on, so their neighbours' counts and shares take in part of that weight.", "The empty d shell of Ba is projected on for the shares, and not for the counts.", "The d shell of Ba is wide enough to take in part of the neighbours' states, so its weight in the filled states can be too high.", "These states are calculated without spin–orbit coupling, which would split Ba 5p and In 5p.", "The remaining notes are on the crystal's structure and ground state.", "The gap in r²SCAN+rVV10 is typically 20 to 30% too narrow, by our tests."], "structure": {"cell": {"a": 7.562, "b": 10.301, "c": 7.873, "beta": 116.52}, "sites": [["Ba", "4e", 0.0803, 0.1039, 0.2671], ["In", "4e", 0.425, 0.7124, 0.8781], ["In", "4e", 0.4316, 0.0106, 0.76], ["P", "4e", 0.2038, 0.6769, 0.0461], ["P", "4e", 0.2802, 0.1174, 0.9646]], "relaxed_in": "r²SCAN+rVV10", "starting_structure": "a guess, made by putting other elements into another crystal's structure, and relaxing or resizing it with learned potentials"}, "values": {"filled_shells": {"Ba 5p": {"electrons_per_atom": 6.0, "centre_eV": -13.51, "lower_mark_eV": -13.7, "upper_mark_eV": -12.9}, "In 5s": {"electrons_per_atom": 1.1, "centre_eV": -5.72, "lower_mark_eV": -10.6, "upper_mark_eV": -2.4}, "In 5p": {"electrons_per_atom": 1.9, "centre_eV": null, "lower_mark_eV": null, "upper_mark_eV": -0.8}, "P 3p": {"electrons_per_atom": 4.1, "centre_eV": -2.24, "lower_mark_eV": -5.1, "upper_mark_eV": -0.7}}, "shares_within_0.3_eV_of_the_valence_band_top_percent": {"P 3p": 58, "In 5p": 22, "Ba 5d": 9, "In 5s": 6, "the rest": 4}, "shares_within_0.3_eV_of_the_conduction_band_bottom_percent": {"Ba 5d": 35, "In 5p": 22, "P 3p": 13, "In 5s": 12, "the rest": 18}, "shares_of_the_highest_filled_state_percent": {"P 3p": 62, "In 5p": 24, "In 5s": 5, "Ba 5d": 5, "the rest": 4}, "shares_of_the_lowest_empty_state_percent": {"In 5p": 43, "Ba 5d": 10, "P 3p": 6, "In 5s": 4, "the rest": 37}}, "ground_state": {"method": "r²SCAN+rVV10", "program": "our DFT code", "energy_above_hull_meV_per_atom": 35, "magnetic_order": "none"}, "notes_on_the_results": {"notes": ["Part of In 5p lies far down, among the s bands, which pull its lower mark down to −10.6 eV, and can pull its centre too, which comes out at −4.06 eV, so neither is given as a value.", "The highest energy at which Ba 5p holds most of the states is −13.32 eV, and the next band begins 1.85 eV above that.", "The remaining notes are on the crystal's structure and ground state.", "The crystal lies 35 meV per atom above another structure of this formula, a measured one (COD 2017325) in space group P2_1/m."]}, "run_times": {"this_property": ["Our DFT code, r²SCAN+rVV10 single point with density of states, 2 runs (20 atoms, 48 k-points, 384-point k-mesh for the density of states): 1.7 to 2.1 min each on 16 vCPUs.", "Of these, the runs added for the analysis of the shells (methods run: r²SCAN+rVV10) used 34 vCPU-minutes.", "Of these, the runs added for the analysis of the band edges (methods run: r²SCAN+rVV10) used 27 vCPU-minutes.", "A calculation may also rest on runs that weren't added for it."]}}